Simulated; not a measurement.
{"series": "Loss of Cp from RuCp(CO)2Z as a radical, in the gas", "what_changes": "the ligand Z, which stays", "about": "These values are gathered from the members' own records, and the series may have further members that aren't given here. A pair of members is compared in the methods that have both. The methods disagree on it if two put it in opposite orders, each by more than any stated margin, and it's otherwise too close to tell if one is within that margin. Signs are counted likewise. A percentage is null where the mean size is within the margin. Agreement between methods doesn't show that they're right.", "quantities": [{"quantity": "the reaction's enthalpy at 298 K, in kJ/mol", "methods_and_checks": ["Single points, in Gaussian bases, on PBE0-D3(BJ) structures, with shared vibrational and spin–orbit terms. CCSD(T) is in a triple-zeta basis, with MP2's correction to quadruple zeta. A member may never have been made. The check that follows covers only the members that are marked as within it. On 30 measured transition metals' bond enthalpies (nearly all to F, Cl or methyl, and none of them to Zr or Hf), ωB97M-V is off by a mean of 18 kJ/mol (4.8%), and passes the marks that were set beforehand."], "members": [{"member": "RuCpH(CO)2 (Z = H)", "note": "ωB97M-V's reaction energy is 32 kJ/mol below CCSD(T)'s 497 (both electronic), so the main value is unsure. Its own record has more doubts.", "ωB97M-V": 446.9, "PBE0-D3(BJ)": 442.8, "r²SCAN-D4": 442.0, "ωB97M(2)": 500.8, "CCSD(T)": 478.7}, {"member": "RuCpMe(CO)2 (Z = Me)", "note": "ωB97M-V's reaction energy is 31 kJ/mol below CCSD(T)'s 466 (both electronic), so the main value is unsure. Its own record has more doubts.", "ωB97M-V": 414.7, "PBE0-D3(BJ)": 405.0, "r²SCAN-D4": 400.1, "ωB97M(2)": 466.8, "CCSD(T)": 445.4}, {"member": "RuCpEt(CO)2 (Z = Et)", "note": "ωB97M-V's reaction energy is 29 kJ/mol below CCSD(T)'s 419 (both electronic), so the main value is unsure. Its own record has more doubts.", "ωB97M-V": 369.5, "PBE0-D3(BJ)": 359.1, "r²SCAN-D4": 356.9, "ωB97M(2)": 415.8, "CCSD(T)": 398.3}, {"member": "RuCp(SiH3)(CO)2 (Z = SiH3, silyl)", "note": "ωB97M-V's reaction energy is 27 kJ/mol below CCSD(T)'s 499 (both electronic), so the main value is unsure. Its own record has more doubts.", "ωB97M-V": 454.5, "PBE0-D3(BJ)": 448.1, "r²SCAN-D4": 443.2, "ωB97M(2)": 507.7, "CCSD(T)": 481.9}, {"member": "RuCpCl(CO)2 (Z = Cl)", "note": "The reaction energy by ωB97M(2) lies 43 kJ/mol outside the range of ωB97M-V, PBE0-D3(BJ) and r²SCAN-D4. Either side may be wrong, as where one determinant describes a species badly.", "ωB97M-V": 345.4, "PBE0-D3(BJ)": 327.7, "r²SCAN-D4": 317.8, "ωB97M(2)": 388.2, "CCSD(T)": 362.4}, {"member": "RuCpI(CO)2 (Z = I)", "note": "The reaction energy by ωB97M(2) lies 47 kJ/mol outside the range of ωB97M-V, PBE0-D3(BJ) and r²SCAN-D4. Either side may be wrong, as where one determinant describes a species badly.", "ωB97M-V": 373.3, "PBE0-D3(BJ)": 357.8, "r²SCAN-D4": 345.6, "ωB97M(2)": 419.9, "CCSD(T)": 394.8}], "agreement": {"margin": 4.0, "all methods": {"on_each_member's_sign": {"agree": 6, "disagree": 0}, "on_each_pair's_order": {"agree": 13, "disagree": 1, "too_close_to_tell": 1}}, "PBE0-D3(BJ) against ωB97M-V": {"on_each_member's_sign": {"agree": 6, "disagree": 0}, "on_each_pair's_order": {"agree": 14, "disagree": 0, "too_close_to_tell": 1}, "mean_difference": -10.6, "mean_absolute_difference_as_percent_of_the_mean_size": 2.7, "mean_absolute_difference_in_changes_between_members_as_percent_of_their_mean_size": 11.7}, "r²SCAN-D4 against ωB97M-V": {"on_each_member's_sign": {"agree": 6, "disagree": 0}, "on_each_pair's_order": {"agree": 13, "disagree": 0, "too_close_to_tell": 2}, "mean_difference": -16.4, "mean_absolute_difference_as_percent_of_the_mean_size": 4.1, "mean_absolute_difference_in_changes_between_members_as_percent_of_their_mean_size": 20.1}, "ωB97M(2) against ωB97M-V": {"on_each_member's_sign": {"agree": 6, "disagree": 0}, "on_each_pair's_order": {"agree": 14, "disagree": 0, "too_close_to_tell": 1}, "mean_difference": 49.2, "mean_absolute_difference_as_percent_of_the_mean_size": 12.3, "mean_absolute_difference_in_changes_between_members_as_percent_of_their_mean_size": 10.0}, "CCSD(T) against ωB97M-V": {"on_each_member's_sign": {"agree": 6, "disagree": 0}, "on_each_pair's_order": {"agree": 13, "disagree": 0, "too_close_to_tell": 2}, "mean_difference": 26.2, "mean_absolute_difference_as_percent_of_the_mean_size": 6.5, "mean_absolute_difference_in_changes_between_members_as_percent_of_their_mean_size": 12.6}}}]}